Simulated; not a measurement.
{"formula": "Rb3Mo2Cl9", "space_group": "P6_3/mmc", "property": "orbital make-up of the electronic states", "method": {"name": "r²SCAN+U+rVV10 (U = 2.7 eV on Mo), with Löwdin's projections of the states", "program": "our DFT code", "known_error": "In our tests on eleven compounds of Cr to Ni, VASP's U, which acts on other orbitals than our DFT code's, gave the d states 1 to 9 points more of the valence edge, in one made the lowest empty state another band's, and moved the d states' centre up by up to 0.4 eV and the anion's p down by up to 0.6 in the five where those were compared, while another choice of orbitals often changes a share by 10 to 60% of itself."}, "notes": ["Our DFT code projects the states on free atoms' orbitals, made orthogonal by Löwdin's method, and our own script averages over energy, so counts and shares are approximate.", "A shell's centre is the mean energy of the middle 80% of its filled states, over all its element's atoms, and its marks are the means around their 10% and 90% points. Its count includes its share of the bonds, so a formally empty shell has one too.", "Energies are from the valence-band top, and states are counted down to −17 eV. A shell may have gaps between its marks, so its centre is a mean and needn't be a level. Weight in a distant band can pull a mark far out, and the centre too.", "The U lowers the filled states of the shell that it acts on and raises the empty ones, so these figures depend on its size.", "The shares of the highest filled and the lowest empty state are means over any states that are degenerate with them. Those within 0.3 eV can differ, since a flatter band nearby can outweigh that state.", "The rest of the states lies in shells that aren't named, such as most elements' outer s, or in no orbital, as between the atoms. Most metals' empty p shells aren't projected on, so their neighbours' counts and shares take in part of that weight.", "These states are calculated without spin–orbit coupling, which would split Rb 4p.", "The remaining notes are on the crystal's structure and ground state.", "r²SCAN+U+rVV10 can choose the wrong magnetic order, or give one to a crystal that really has none."], "caution": "The crystal's structure or ground state is in some doubt; see the notes after the results.", "structure": {"cell": {"a": 7.033, "c": 17.808}, "sites": [["Rb", "2b", 0, 0, 0.25], ["Rb", "4f", "1/3", "2/3", 0.0692], ["Mo", "4f", "1/3", "2/3", 0.6617], ["Cl", "6h", 0.5024, 1.0048, 0.25], ["Cl", "12k", 0.1689, 0.3378, 0.5875]], "relaxed_in": "r²SCAN+U+rVV10 (U = 2.7 eV on Mo)", "starting_structure": "a measured one from the Crystallography Open Database"}, "values": {"filled_shells": {"Rb 4p": {"electrons_per_atom": 6.0, "centre_eV": -9.35, "lower_mark_eV": -9.5, "upper_mark_eV": -9.3}, "Mo 4d": {"electrons_per_atom": 4.6, "centre_eV": -2.68, "lower_mark_eV": null, "upper_mark_eV": -0.2}, "Cl 3p": {"electrons_per_atom": 5.5, "centre_eV": -2.31, "lower_mark_eV": -4.1, "upper_mark_eV": -0.8}}, "shares_within_0.3_eV_of_the_valence_band_top_percent": {"Cl 3p": 55, "Mo 4d": 43, "the rest": 2}, "shares_within_0.3_eV_of_the_conduction_band_bottom_percent": {"Mo 4d": 64, "Cl 3p": 27, "the rest": 10}, "shares_of_the_highest_filled_state_percent": {"Cl 3p": 58, "Mo 4d": 40, "the rest": 1}, "shares_of_the_lowest_empty_state_percent": {"Mo 4d": 63, "Cl 3p": 25, "the rest": 12}}, "ground_state": {"method": "r²SCAN+U+rVV10", "program": "our DFT code", "energy_above_hull_meV_per_atom": 0, "magnetic_order": "antiferromagnetic"}, "notes_on_the_results": {"notes": ["Part of Mo 4d lies far down, among the s bands, which pull its lower mark down to −6.6 eV, so that isn't given as a value.", "The highest energy at which Rb 4p holds most of the states is −9.24 eV, and the next band begins 4.10 eV above that.", "The remaining notes are on the crystal's structure and ground state.", "The gap in r²SCAN+U+rVV10 may be too narrow, but a U on Mo or W can also open a gap in a crystal that is really a metal.", "A U works against bonds between atoms of Mo or W, and favours moments in their place: in our tests with r²SCAN, it removed the pairs of MoO₂'s measured structure, and took the real La₂Mo₂O₇ from 9 to 67 meV per atom above the hull. Here such atoms have moments and lie near enough to bond, so those moments, the structure and any gap may be false, and the crystal may seem more stable than it is."]}, "run_times": {"this_property": ["Our DFT code, r²SCAN+U+rVV10 single point with density of states (56 atoms, 36 k-points, 160-point k-mesh for the density of states, spin-polarised): 8.2 min on 16 vCPUs (AMD EPYC)."]}}